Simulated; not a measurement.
{"formula": "KLa9Si6O26", "space_group": "P3", "property": "electric field gradients and quadrupole couplings", "method": {"name": "r²SCAN", "program": "dft", "known_error": "In our tests on 74 crystals, 83 quadrupole couplings of various elements lay typically 10% from the measured ones, and within 25% four times in five, though small ones can be far off."}, "notes": ["The gradients are for atoms at rest. Vzz is the tensor's principal value of largest size. A coupling is the size of eQVzz/h, for the isotope's tabulated quadrupole moment Q (Stone, IAEA, INDC(NDS)-0833, 2021). A site's number counts its element's sites in the structure's order.", "The remaining notes are on the crystal's structure and ground state.", "The gap in r²SCAN is typically 20 to 30% too narrow, by our tests."], "caution": "Some of these results are doubtful; see the notes after them.", "values": {"sites": {"K": {"Vzz_1e21_V_per_m2": -2.0, "asymmetry": 0.0, "isotope": "39K", "quadrupole_coupling_size_MHz": 2.92, "highest_NQR_line_MHz": 1.46}, "La1": {"Vzz_1e21_V_per_m2": -12.3, "asymmetry": 0.0, "Vzz_axis": "along c", "isotope": "139La", "quadrupole_coupling_size_MHz": 61.4, "highest_NQR_line_MHz": 13.2}, "La2": {"Vzz_1e21_V_per_m2": -18.4, "asymmetry": 0.0, "Vzz_axis": "along c", "isotope": "139La", "quadrupole_coupling_size_MHz": 91.7, "highest_NQR_line_MHz": 19.7}, "La3": {"Vzz_1e21_V_per_m2": -12.7, "asymmetry": 0.0, "Vzz_axis": "along c", "isotope": "139La", "quadrupole_coupling_size_MHz": 63.3, "highest_NQR_line_MHz": 13.6}, "La4": {"Vzz_1e21_V_per_m2": 7.73, "asymmetry": 0.74, "Vzz_axis": "at right angles to c", "isotope": "139La", "quadrupole_coupling_size_MHz": 38.5, "highest_NQR_line_MHz": 7.77}, "La5": {"Vzz_1e21_V_per_m2": 8.89, "asymmetry": 0.93, "Vzz_axis": "at 86° to its shortest bond (to O)", "isotope": "139La", "quadrupole_coupling_size_MHz": 44.3, "highest_NQR_line_MHz": 8.61}, "Si1": {"Vzz_1e21_V_per_m2": -1.49, "asymmetry": 0.44}, "Si2": {"Vzz_1e21_V_per_m2": -1.82, "asymmetry": 0.33}, "O1": {"Vzz_1e21_V_per_m2": 1.18, "asymmetry": 0.0, "isotope": "17O", "quadrupole_coupling_size_MHz": 0.728, "highest_NQR_line_MHz": 0.218}, "O2": {"Vzz_1e21_V_per_m2": 0.73, "asymmetry": 0.0, "isotope": "17O", "quadrupole_coupling_size_MHz": 0.454, "highest_NQR_line_MHz": 0.136}, "O3": {"Vzz_1e21_V_per_m2": 3.05, "asymmetry": 0.72, "isotope": "17O", "quadrupole_coupling_size_MHz": 1.89, "highest_NQR_line_MHz": 0.523}, "O4": {"Vzz_1e21_V_per_m2": 2.85, "asymmetry": 0.92, "isotope": "17O", "quadrupole_coupling_size_MHz": 1.77, "highest_NQR_line_MHz": 0.473}, "O5": {"Vzz_1e21_V_per_m2": 3.91, "asymmetry": 0.23, "isotope": "17O", "quadrupole_coupling_size_MHz": 2.42, "highest_NQR_line_MHz": 0.718}, "O6": {"Vzz_1e21_V_per_m2": 4.04, "asymmetry": 0.23, "isotope": "17O", "quadrupole_coupling_size_MHz": 2.5, "highest_NQR_line_MHz": 0.742}, "O7": {"Vzz_1e21_V_per_m2": 3.86, "asymmetry": 0.94, "isotope": "17O", "quadrupole_coupling_size_MHz": 2.39, "highest_NQR_line_MHz": 0.639}, "O8": {"Vzz_1e21_V_per_m2": 3.05, "asymmetry": 0.26, "isotope": "17O", "quadrupole_coupling_size_MHz": 1.89, "highest_NQR_line_MHz": 0.558}, "O9": {"Vzz_1e21_V_per_m2": 3.12, "asymmetry": 0.37, "isotope": "17O", "quadrupole_coupling_size_MHz": 1.93, "highest_NQR_line_MHz": 0.565}, "O10": {"Vzz_1e21_V_per_m2": 3.77, "asymmetry": 0.43, "isotope": "17O", "quadrupole_coupling_size_MHz": 2.33, "highest_NQR_line_MHz": 0.677}}}, "structure": {"cell": {"a": 9.714, "c": 7.27}, "sites": [["K", "1a", 0, 0, -0.0013], ["La", "1a", 0, 0, 0.4983], ["La", "1b", "1/3", "2/3", 0.0035], ["La", "1b", "1/3", "2/3", 0.5042], ["La", "3d", 0.4191, 0.3177, 0.7559], ["La", "3d", 0.4347, 0.0908, 0.2514], ["Si", "3d", 0.0383, 0.7321, 0.2551], ["Si", "3d", 0.0665, 0.3658, 0.7466], ["O", "1c", "2/3", "1/3", 0.261], ["O", "1c", "2/3", "1/3", 0.7505], ["O", "3d", 0.0079, 0.4215, 0.9292], ["O", "3d", 0.0231, 0.4402, 0.5682], ["O", "3d", 0.0761, 0.2188, 0.2659], ["O", "3d", 0.1549, 0.6549, 0.2519], ["O", "3d", 0.1927, 0.0165, 0.7302], ["O", "3d", 0.1984, 0.7388, 0.7575], ["O", "3d", 0.3273, 0.2481, 0.4348], ["O", "3d", 0.3392, 0.2574, 0.0796]], "relaxed_in": "r²SCAN", "starting_structure": "a guess, made by putting other elements into another crystal's structure, and relaxing or resizing it with learned potentials"}, "ground_state": {"method": "r²SCAN", "program": "dft", "energy_above_hull_meV_per_atom": 0, "magnetic_order": "none"}, "notes_on_the_results": {"notes": ["Where the asymmetry is near 1, Vzz's sign and axis say little."]}, "run_times": {"this_property": ["r²SCAN single point with electric field gradients (42 atoms, 80 k-points): 33 s on 16 vCPUs (Intel Xeon)."]}}